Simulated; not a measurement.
{"formula": "C6H18MnN4Se3Sn", "space_group": "P-1", "property": "relaxed structure and formation energy", "method": {"name": "r²SCAN+rVV10", "program": "dft", "known_error": "On molecular and organic crystals with hydrogen in our tests, none with a Hubbard U, it put 14 formation energies 0.1 eV per atom below their measured enthalpies, and made volumes 5% too small, on average. Its competing phases and elements may have used any of our builds. Put on one zero, their energies agreed within 0.13 meV per atom in nine of ten, but about one magnetic run in fifty ended in another state."}, "notes": ["The values with spin–orbit coupling rest on a further run, with no atom moved and the spins started along c. All the others leave it out.", "The hull is built from a list of measured and predicted phases of these elements, in the same method. Most of those were relaxed by a learned potential and then loosely by DFT, which in a few left the potential's cell as it was.", "In our tests the cohesive energies of 22 transition metals missed by 0.4 eV per atom on average, and a compound carries its elements' errors in proportion.", "The formation energy leaves out zero-point energy, which matters with so much hydrogen, and in our tests those of compounds rich in N–H bonds lay 0.06 to 0.19 eV per atom below their measured enthalpies.", "An organic compound can lie far above the hull and still keep, since its bonds change only over high barriers.", "The groups are judged by their atoms' distances, and leave out bonds to metals.", "A label such as N1 counts that element's sites, in the structure's order.", "Our list of phases has no other structure of this formula, so none was compared.", "Without a U, the gap in r²SCAN+rVV10 of a compound with moments on an open d shell can be several times too narrow.", "r²SCAN+rVV10 can choose the wrong magnetic order, or give one to a crystal that really has none."], "structure": {"cell": {"a": 7.692, "b": 8.119, "c": 12.379, "alpha": 96.93, "beta": 105.54, "gamma": 107.49}, "sites": [["N", "2i", 0.0369, 0.1814, 0.2324], ["N", "2i", 0.2268, 0.8294, 0.643], ["N", "2i", 0.3333, 0.642, 0.8125], ["N", "2i", 0.3437, 0.1568, 0.795], ["H", "2i", 0.0206, 0.2481, 0.5054], ["H", "2i", 0.0249, 0.9518, 0.5899], ["H", "2i", 0.0665, 0.0666, 0.2277], ["H", "2i", 0.108, 0.2539, 0.1854], ["H", "2i", 0.1116, 0.4125, 0.3546], ["H", "2i", 0.1196, 0.554, 0.5923], ["H", "2i", 0.2107, 0.5339, 0.7957], ["H", "2i", 0.2531, 0.2815, 0.3984], ["H", "2i", 0.2302, 0.1989, 0.7941], ["H", "2i", 0.2557, 0.1908, 0.6264], ["H", "2i", 0.3013, 0.6569, 0.5349], ["H", "2i", 0.3519, 0.9724, 0.5333], ["H", "2i", 0.418, 0.5064, 0.6876], ["H", "2i", 0.4316, 0.6296, 0.8818], ["H", "2i", 0.4606, 0.2462, 0.8577], ["H", "2i", 0.4572, 0.2632, 0.2644], ["H", "2i", 0.5075, 0.2575, 0.6877], ["H", "2i", 0.5133, 0.9691, 0.6645], ["Mn", "2i", 0.2844, 0.896, 0.8439], ["Sn", "2i", 0.0999, 0.7088, 0.0974], ["C", "2i", 0.0283, 0.8177, 0.5859], ["C", "2i", 0.1068, 0.2762, 0.3532], ["C", "2i", 0.2569, 0.6619, 0.6122], ["C", "2i", 0.3712, 0.1567, 0.6809], ["C", "2i", 0.3723, 0.9789, 0.6254], ["C", "2i", 0.4013, 0.6335, 0.7121], ["Se", "2i", 0.0814, 0.7542, 0.2939], ["Se", "2i", 0.2349, 0.4567, 0.0574], ["Se", "2i", 0.2905, 0.9867, 0.0537]], "relaxed_in": "r²SCAN+rVV10", "before_relaxation": {"source": "a measured one from the Crystallography Open Database", "space_group": "P-1", "cell": {"a": 7.772, "b": 8.193, "c": 12.481, "alpha": 97.36, "beta": 104.43, "gamma": 107.26}, "sites": [["N", "2i", 0.0381, 0.1837, 0.2329], ["N", "2i", 0.2296, 0.8348, 0.6458], ["N", "2i", 0.3335, 0.649, 0.8121], ["N", "2i", 0.3446, 0.1579, 0.7975], ["H", "2i", 0.0049, 0.2403, 0.4891], ["H", "2i", 0.0282, 0.939, 0.5891], ["H", "2i", 0.0724, 0.088, 0.2264], ["H", "2i", 0.0952, 0.2555, 0.1936], ["H", "2i", 0.1088, 0.3933, 0.3582], ["H", "2i", 0.1442, 0.5739, 0.5942], ["H", "2i", 0.2273, 0.5572, 0.8001], ["H", "2i", 0.2292, 0.2719, 0.3873], ["H", "2i", 0.2514, 0.2002, 0.8014], ["H", "2i", 0.268, 0.1878, 0.6375], ["H", "2i", 0.3092, 0.6731, 0.55], ["H", "2i", 0.3477, 0.9813, 0.5482], ["H", "2i", 0.4128, 0.5256, 0.689], ["H", "2i", 0.4216, 0.6448, 0.8731], ["H", "2i", 0.4515, 0.2312, 0.8497], ["H", "2i", 0.4737, 0.2718, 0.2735], ["H", "2i", 0.4879, 0.2503, 0.6923], ["H", "2i", 0.496, 0.9794, 0.6588], ["Mn", "2i", 0.2758, 0.8972, 0.8429], ["Sn", "2i", 0.099, 0.7035, 0.0967], ["C", "2i", 0.0334, 0.8222, 0.5891], ["C", "2i", 0.1033, 0.2725, 0.3518], ["C", "2i", 0.263, 0.6706, 0.6154], ["C", "2i", 0.3697, 0.1595, 0.685], ["C", "2i", 0.3714, 0.9866, 0.6289], ["C", "2i", 0.4026, 0.6397, 0.71], ["Se", "2i", 0.0809, 0.7472, 0.2907], ["Se", "2i", 0.2286, 0.454, 0.0519], ["Se", "2i", 0.2851, 0.9778, 0.0538]]}}, "values": {"formation_energy_eV_per_atom": -0.26, "energy_above_hull_meV_per_atom": 74, "cohesive_energy_eV_per_atom": 3.97, "band_gap_eV": 1.5, "gap_is_direct": false, "least_direct_gap_eV": 1.53, "density_g_per_cm3": 2.67, "volume_Å3_per_atom": 10.5, "magnetic_order": "antiferromagnetic", "kind_of_order_is_decided_in_this_method": true, "net_moment_μB_per_formula_unit": 0.0, "formation_energy_with_spin_orbit_eV_per_atom": -0.26, "band_gap_with_spin_orbit_eV": 1.5, "covalent_groups_of_non_metals_per_formula_unit": {"C6H18N4": 1}, "dimensions_of_bonding": 1, "is_polar": false, "nearest_neighbours_Å": {"N–H": 1.02, "H–C": 1.09, "N–C": 1.47, "N–Mn": 2.21, "Sn–Se": 2.46, "H–Se": 2.52}, "neighbours": {"N1, N3 and N4": "2 H at 1.02 to 1.03 Å (106° apart), 1 C at 1.47 to 1.48 Å and 1 Mn at 2.21 to 2.25 Å (C–N–Mn 108 to 115°)", "N2": "3 C at 1.47 Å and 1 Mn at 2.37 Å", "H1, H2, H5, H6, H8, H10, H11, H12, H13, H16, H17 and H18": "1 C at 1.09 to 1.10 Å", "H3 and H14": "1 N at 1.02 Å, facing 1 Se at 2.78 to 2.79 Å (N–H···Se 142 to 155°)", "H4, H7, H9 and H15": "1 N at 1.02 to 1.03 Å, facing 1 Se at 2.52 to 2.66 Å (N–H···Se 155 to 170°)", "Mn": "4 N at 2.21 to 2.37 Å and 2 Se at 2.60 and 2.97 Å", "Sn": "4 Se at 2.46 to 2.61 Å [SnSe₄ tetrahedron, angles 94 to 114°]", "C1, C2, C3, C4, C5 and C6": "2 H at 1.09 to 1.10 Å (107 to 108° apart), 1 N at 1.47 to 1.48 Å and 1 C at 1.52 to 1.53 Å (N–C–C 108 to 112°)", "Se1": "1 Sn at 2.46 Å", "Se2": "1 H at 2.58 Å (bonded to another atom) and 2 Sn at 2.60 and 2.61 Å (Sn–Se–Sn 86°)", "Se3": "1 Sn at 2.50 Å and 2 Mn at 2.60 and 2.97 Å"}, "shortest_distances_of_other_pairs_Å": {"Mn–C": 3.02, "Sn–Sn": 3.55}, "lowest_mixture_of_other_formulas": [{"formula": "NH3", "space_group": "P2_13", "share_of_atoms": 0.364, "formation_energy_eV_per_atom": -0.365, "structure_is_from": "the Materials Project"}, {"formula": "CH4", "space_group": "I-43m", "share_of_atoms": 0.227, "formation_energy_eV_per_atom": -0.258, "structure_is_from": "the Materials Project"}, {"formula": "Mn(NH3)Se", "space_group": "P2_1/m", "share_of_atoms": 0.182, "formation_energy_eV_per_atom": -0.564, "structure_is_from": "our own calculations"}, {"formula": "C", "share_of_atoms": 0.136}, {"formula": "SnSe2", "space_group": "P-3m1", "share_of_atoms": 0.091, "formation_energy_eV_per_atom": -0.443, "structure_is_from": "the Materials Project"}], "energy_above_that_mixture_meV_per_atom": 74}, "measured": ["Measured at 292 K: a = 7.772 Å, b = 8.193 Å, c = 12.481 Å, α = 97.36°, β = 104.43° and γ = 107.26° (Acta Crystallographica E, 2006; COD 2210692). The relaxed volume is 3.4% smaller. In the measured cell, the relaxed fractional coordinates put every atom but H within 0.08 Å of its measured place, and every H within 0.21 Å. A measured place of H is often rough, above all where it was found with X-rays, which hardly see H and put it too near the atom that it is bonded to."], "notes_on_the_results": {"notes": ["DFT reaches this structure both by itself and after a learned potential has taken the relaxation's first steps. No distortion of lower symmetry was looked for, except any that an order of spins or orbitals brings, so the crystal may be unstable against one.", "Through its 4 N and 2 Se, Mn shares an edge with 1 Mn, and corners with 2 Sn. Through its 4 Se, Sn shares an edge with 1 Sn, and corners with 2 Mn. That count leaves out C.", "The strongest bonds, judged by their lengths, form chains, and the shortest contact between those is H–H at 2.23 Å. Between atoms other than H it is N–Se at 3.48 Å.", "The formation energy is relative to N₂ molecules, H₂ molecules, antiferromagnetic δ-Mn (lower in r²SCAN+rVV10 than its usual form), grey Sn, graphite and trigonal Se.", "The band gap is indirect, from the zone-boundary point k = (0, 0.5, 0) to the zone-boundary point k = (0, 0, 0.5). The least direct gap lies at Γ. Here k is in the reciprocal axes of the conventional cell."]}, "run_times": {"relaxation_and_ground_state": ["The learned potential PET-OMat, first guess at the structure, which DFT may not use (66 atoms): 28 s on 4 vCPUs (AMD EPYC).", "r²SCAN+rVV10 single point, 24 runs (spin-polarised): from 13 s (66 atoms, 12 k-points, light settings) to 24 s (132 atoms, 9 k-points, light settings) on 16 vCPUs (AMD EPYC), summing to 7.6 min.", "r²SCAN+rVV10 relaxation, 5 runs (66 atoms, spin-polarised): from 23 s (18 k-points, 2 steps) to 2.6 min (75 k-points, 4 steps) on 16 vCPUs (AMD EPYC), summing to 5.8 min.", "r²SCAN+rVV10 single point with band energies, 3 runs (66 atoms, spin-polarised): from 32 s (12 k-points, bands at 14 k-points) to 4.9 min (75 k-points, bands at 96 k-points) on 16 vCPUs (AMD EPYC), summing to 8.4 min.", "r²SCAN+rVV10+SOC single point with band energies (66 atoms, 12 k-points, bands at 14 k-points): 95 s on 16 vCPUs (AMD EPYC).", "Together these used 6.3 vCPU-hours."]}}